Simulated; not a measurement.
{"material": "amorphous Ti₀.₈Ga₀.₂O₁.₉ on 4H-SiC", "family": "amorphous insulators on GaN and silicon carbide", "design": {"channel": "4H-SiC", "host": "Ti", "guest": "Ga", "share": 0.2, "nitrogen": 0}, "what": "one cell of amorphous Ti₀.₈Ga₀.₂O₁.₉", "formula": "Ga8Ti32O76", "method": "Quenched from the melt with the learned potential PET-MAD, which also gave the vibrations, and relaxed with its cell in r²SCAN (our DFT code). The gap with vibrations is from one snapshot, so its difference from the gap at rest is noisy. A gap is at Γ. It passes over one filled level for every 20 anions, and up to as many empty ones that are spread over fewer than ten atoms. The number of empty levels that are passed over is 1 in r²SCAN, 0 in HSE06, and in dielectric-dependent PBE0 0 at rest and 0 in the snapshot. So those four gaps may not all end on the same level. With no empty level passed over in each, and the same filled ones, the gaps would be 3.40, 4.61, 5.24 and 4.69 eV. Our DFT code is version 0.2.0, and VASP is version 6.6.1, in our patched build r10. PET-MAD gives forces in two ways, as the gradient of its energy and by a quicker direct prediction, which needn't agree with it. This cell was quenched with the gradient, and the glasses in the method's own check against measurements with the direct forces. The optical permittivity is from r²SCAN in VASP.", "check_against_measurements": {"summary": "Barriers for holes were compared with 18 photoemission values from three groups, mostly of simple oxides on GaN. A change of insulator within one group's values was 0.63 eV off, against 1.03 eV for predicting no change, but among the metal oxides alone it was hardly better than predicting no change. Barriers for electrons failed the same check (1.6 eV off, no better than no change), and oxynitrides, the interface's own dipole and the other properties are unchecked.", "properties": {"barrier for holes": {"bar": "missed, with an error in a change of 0.63 eV, where 0.5 was allowed and predicting no change gives 1.03", "least_change_taken_as_resolved": "0.65 eV"}}, "failed": {"barrier for electrons": "an error in a change of 1.63 eV, against a bar of 0.50 and 1.60 for predicting no change"}}, "known_limit": "Against 12 measured cases on GaN and SiC, ten of this method's conduction edges were within about 0.8 eV, as often high as low. MgO's was about 3 eV too low, and that of an oxide of Al and Ti 1.5 eV too high. So a change in the barrier for electrons between insulators was no better than predicting none.", "caveats": ["By our own rule, a cell is partly crystallised if its cations' strongest Bragg peak is over half a perfect crystal's. Glassy ones have 0.15 to 0.4 of it, and some lie between.", "The hybrid's gaps of these glasses can miss those of real films by about 2 eV either way. Silica's is 9.9 eV against a measured 8.9 (Afanas'ev and Stesmans, 2000), and MgO's barriers on GaN are 2.3 eV for holes and 0.1 for electrons, against a measured 1.2 and 2.8 (Supardan and colleagues, 2019)."], "quench_ps": 14.7, "partly_crystallised": false, "density_g_cm3": 3.472, "optical_permittivity_zz": 4.246, "gap_ev": {"r2scan": 3.49, "hse06": 4.614, "dielectric_dependent_pbe0": 5.238, "dielectric_dependent_pbe0_with_vibrations": 4.689}, "cations": {"Ga": {"anions_around": 4.125, "median_bond_angstrom": 1.853}, "Ti": {"anions_around": 5.281, "median_bond_angstrom": 1.911}}, "largest_force_left_ev_angstrom": 0.064, "structure_from_learned_potential": {"lattice_angstrom": [[11.665, 0.0, 0.0], [0.0, 11.665, 0.0], [0.0, 0.0, 11.665]], "sites_fractional": [["Ga", 0.1745, 0.8793, 0.3479], ["O", 0.4227, 0.1998, 0.5942], ["O", 0.0913, 0.7478, 0.3831], ["O", 0.267, 0.1138, 0.2246], ["O", 0.5732, 0.7328, 0.1178], ["O", 0.6192, 0.8207, 0.7976], ["Ti", 0.8518, 0.3413, 0.5735], ["Ga", 0.4822, 0.7577, 0.7446], ["O", 0.1817, 0.9536, 0.4855], ["Ti", 0.1213, 0.0828, 0.1407], ["O", 0.7177, 0.1622, 0.0557], ["O", 0.7745, 0.089, 0.2775], ["Ti", 0.5128, 0.3682, 0.9252], ["Ti", 0.1176, 0.8719, 0.9031], ["O", 0.9641, 0.1061, 0.15], ["O", 0.6292, 0.1905, 0.4426], ["O", 0.7253, 0.5636, 0.2547], ["Ti", 0.2175, 0.6572, 0.4383], ["O", 0.8178, 0.5088, 0.5706], ["O", 0.2319, 0.1903, 0.8202], ["Ti", 0.9153, 0.019, 0.2815], ["Ga", 0.6106, 0.787, 0.966], ["O", 0.5033, 0.8914, 0.551], ["O", 0.2497, 0.5783, 0.8234], ["Ga", 0.1529, 0.387, 0.5377], ["Ti", 0.301, 0.5446, 0.1873], ["O", 0.9852, 0.1032, 0.3865], ["O", 0.0127, 0.444, 0.1213], ["O", 0.7839, 0.9436, 0.6819], ["O", 0.1723, 0.5827, 0.2547], ["O", 0.1229, 0.5442, 0.5045], ["O", 0.9383, 0.7346, 0.5862], ["O", 0.4313, 0.4973, 0.6645], ["O", 0.3453, 0.8331, 0.7382], ["Ti", 0.4893, 0.2382, 0.453], ["Ti", 0.6642, 0.9755, 0.7932], ["O", 0.4333, 0.0607, 0.4204], ["O", 0.8714, 0.3156, 0.9875], ["O", 0.9694, 0.1569, 0.8033], ["Ti", 0.245, 0.2699, 0.2794], ["Ti", 0.6922, 0.0262, 0.1162], ["O", 0.0114, 0.5515, 0.7121], ["Ti", 0.3274, 0.6542, 0.9571], ["O", 0.471, 0.2903, 0.0539], ["O", 0.2406, 0.3662, 0.6691], ["O", 0.2296, 0.7724, 0.9613], ["Ti", 0.8789, 0.0796, 0.6911], ["Ga", 0.9489, 0.7325, 0.3237], ["O", 0.3066, 0.0274, 0.6499], ["O", 0.102, 0.254, 0.2231], ["Ga", 0.0978, 0.6278, 0.8142], ["Ti", 0.58, 0.769, 0.4881], ["Ti", 0.4773, 0.5361, 0.5172], ["Ti", 0.804, 0.2608, 0.8518], ["O", 0.7586, 0.1119, 0.8096], ["Ti", 0.8652, 0.8606, 0.5485], ["O", 0.4272, 0.2381, 0.2962], ["O", 0.1447, 0.182, 0.5874], ["Ti", 0.4834, 0.3516, 0.1933], ["Ti", 0.0705, 0.5814, 0.1005], ["Ti", 0.9645, 0.5763, 0.5713], ["O", 0.1353, 0.9823, 0.7908], ["Ti", 0.7582, 0.5257, 0.4091], ["O", 0.7583, 0.7239, 0.992], ["O", 0.3569, 0.5747, 0.4269], ["O", 0.3111, 0.3833, 0.1926], ["O", 0.8439, 0.1795, 0.5821], ["O", 0.8231, 0.3472, 0.7309], ["O", 0.2985, 0.7792, 0.3291], ["O", 0.9607, 0.7035, 0.1669], ["O", 0.5096, 0.6827, 0.609], ["O", 0.4825, 0.5135, 0.2133], ["O", 0.5062, 0.3923, 0.4644], ["O", 0.8179, 0.913, 0.1437], ["O", 0.5635, 0.0567, 0.1969], ["O", 0.6458, 0.9494, 0.9746], ["Ti", 0.2208, 0.8671, 0.6636], ["O", 0.9724, 0.9847, 0.5983], ["O", 0.086, 0.2134, 0.011], ["Ti", 0.73, 0.3192, 0.0798], ["Ti", 0.616, 0.5826, 0.1518], ["O", 0.5345, 0.7794, 0.3392], ["O", 0.7805, 0.3628, 0.42], ["O", 0.1498, 0.009, 0.0024], ["O", 0.6658, 0.314, 0.9032], ["O", 0.0315, 0.625, 0.9584], ["O", 0.233, 0.3198, 0.4217], ["O", 0.3647, 0.6789, 0.121], ["O", 0.3891, 0.9277, 0.1896], ["O", 0.8414, 0.3027, 0.1975], ["O", 0.4269, 0.3142, 0.8105], ["O", 0.1162, 0.7788, 0.7646], ["O", 0.9, 0.8766, 0.3805], ["O", 0.4263, 0.4988, 0.918], ["Ti", 0.981, 0.2896, 0.1161], ["Ti", 0.4254, 0.7872, 0.2289], ["O", 0.548, 0.0371, 0.7209], ["O", 0.9963, 0.3734, 0.5498], ["O", 0.9708, 0.862, 0.9521], ["O", 0.6214, 0.5923, 0.4568], ["Ti", 0.4239, 0.0631, 0.266], ["O", 0.4673, 0.718, 0.9038], ["Ti", 0.4494, 0.0287, 0.592], ["Ti", 0.3425, 0.4478, 0.7719], ["Ti", 0.2727, 0.1962, 0.6709], ["Ga", 0.0764, 0.0665, 0.507], ["O", 0.2247, 0.5427, 0.0484], ["O", 0.7256, 0.8066, 0.5089], ["O", 0.6401, 0.4617, 0.0528], ["O", 0.6326, 0.3095, 0.2239], ["Ga", 0.7347, 0.2364, 0.3275], ["O", 0.2367, 0.7455, 0.5621], ["O", 0.0916, 0.9538, 0.2352], ["Ti", 0.876, 0.7943, 0.0566], ["Ti", 0.108, 0.1244, 0.8796], ["O", 0.895, 0.6057, 0.3983]]}, "structure_after_r2scan": {"lattice_angstrom": [[11.786, 0.359, -0.186], [0.359, 11.851, -0.258], [-0.186, -0.258, 11.338]], "sites_fractional": [["Ga", 0.1561, 0.8767, 0.3541], ["O", 0.4188, 0.1999, 0.5962], ["O", 0.082, 0.7484, 0.3855], ["O", 0.2623, 0.1163, 0.2267], ["O", 0.6084, 0.7102, 0.0879], ["O", 0.6184, 0.8229, 0.7871], ["Ti", 0.8568, 0.348, 0.5836], ["Ga", 0.4808, 0.7665, 0.735], ["O", 0.173, 0.9466, 0.5005], ["Ti", 0.1181, 0.087, 0.1444], ["O", 0.7167, 0.1595, 0.0587], ["O", 0.7739, 0.0919, 0.2796], ["Ti", 0.5142, 0.3658, 0.926], ["Ti", 0.1299, 0.8782, 0.9052], ["O", 0.9626, 0.1125, 0.1542], ["O", 0.6245, 0.1885, 0.4555], ["O", 0.7259, 0.5516, 0.2518], ["Ti", 0.2061, 0.6498, 0.4364], ["O", 0.8211, 0.5146, 0.5752], ["O", 0.2305, 0.1913, 0.8297], ["Ti", 0.9175, 0.0198, 0.2751], ["Ga", 0.6316, 0.7842, 0.951], ["O", 0.5029, 0.883, 0.5576], ["O", 0.255, 0.5873, 0.822], ["Ga", 0.1503, 0.3888, 0.5418], ["Ti", 0.3052, 0.5442, 0.19], ["O", 0.9821, 0.0975, 0.3936], ["O", 0.0164, 0.449, 0.1092], ["O", 0.7761, 0.9453, 0.6715], ["O", 0.17, 0.589, 0.2529], ["O", 0.1201, 0.5408, 0.5003], ["O", 0.9367, 0.7362, 0.5887], ["O", 0.4181, 0.4923, 0.6459], ["O", 0.3427, 0.8417, 0.7375], ["Ti", 0.4827, 0.2367, 0.4578], ["Ti", 0.6663, 0.9771, 0.7936], ["O", 0.4398, 0.0546, 0.4185], ["O", 0.8667, 0.3091, 0.9906], ["O", 0.9646, 0.1552, 0.8046], ["Ti", 0.2443, 0.2722, 0.2831], ["Ti", 0.6975, 0.0257, 0.1156], ["O", 0.0189, 0.5577, 0.7152], ["Ti", 0.3447, 0.6592, 0.9523], ["O", 0.471, 0.2953, 0.0549], ["O", 0.2338, 0.3682, 0.6801], ["O", 0.2407, 0.7778, 0.9668], ["Ti", 0.8715, 0.078, 0.6907], ["Ga", 0.9377, 0.7275, 0.3265], ["O", 0.3126, 0.0351, 0.6511], ["O", 0.097, 0.2636, 0.2383], ["Ga", 0.1029, 0.6406, 0.8164], ["Ti", 0.5792, 0.7578, 0.4861], ["Ti", 0.4708, 0.5332, 0.5036], ["Ti", 0.8047, 0.2604, 0.8484], ["O", 0.7587, 0.1085, 0.8119], ["Ti", 0.8566, 0.8583, 0.5449], ["O", 0.4253, 0.2277, 0.2935], ["O", 0.14, 0.1815, 0.5969], ["Ti", 0.4807, 0.3463, 0.2052], ["Ti", 0.0748, 0.583, 0.1023], ["Ti", 0.9617, 0.5786, 0.5719], ["O", 0.1406, 0.9851, 0.7856], ["Ti", 0.7579, 0.5218, 0.4083], ["O", 0.7891, 0.7463, 0.9558], ["O", 0.3517, 0.5756, 0.4051], ["O", 0.3075, 0.3866, 0.2054], ["O", 0.8439, 0.1876, 0.589], ["O", 0.8252, 0.3616, 0.742], ["O", 0.2856, 0.7835, 0.3329], ["O", 0.9601, 0.6999, 0.1678], ["O", 0.5036, 0.6759, 0.6015], ["O", 0.4803, 0.5037, 0.2132], ["O", 0.4969, 0.3885, 0.4416], ["O", 0.831, 0.9169, 0.1384], ["O", 0.564, 0.0475, 0.1929], ["O", 0.6521, 0.9487, 0.9704], ["Ti", 0.2152, 0.869, 0.6611], ["O", 0.9663, 0.9796, 0.6009], ["O", 0.083, 0.2113, 0.0196], ["Ti", 0.7298, 0.3125, 0.0874], ["Ti", 0.6089, 0.5746, 0.1506], ["O", 0.5307, 0.7635, 0.3308], ["O", 0.775, 0.3601, 0.43], ["O", 0.1609, 0.0157, 0.003], ["O", 0.6616, 0.3041, 0.8964], ["O", 0.0363, 0.6512, 0.9628], ["O", 0.2435, 0.3131, 0.435], ["O", 0.3825, 0.6721, 0.1242], ["O", 0.3846, 0.9252, 0.1864], ["O", 0.8443, 0.3138, 0.2039], ["O", 0.423, 0.3162, 0.8076], ["O", 0.1187, 0.7846, 0.7626], ["O", 0.8911, 0.8757, 0.3803], ["O", 0.4339, 0.5034, 0.9151], ["Ti", 0.9799, 0.301, 0.123], ["Ti", 0.4045, 0.7877, 0.2388], ["O", 0.5473, 0.0434, 0.7261], ["O", 0.9975, 0.3751, 0.5504], ["O", 0.9865, 0.8806, 0.9528], ["O", 0.6168, 0.5812, 0.4517], ["Ti", 0.4259, 0.0584, 0.2601], ["O", 0.4706, 0.7196, 0.8929], ["Ti", 0.4501, 0.0283, 0.5913], ["Ti", 0.3436, 0.4524, 0.7666], ["Ti", 0.2712, 0.1972, 0.6778], ["Ga", 0.0677, 0.0657, 0.5233], ["O", 0.2301, 0.5464, 0.0484], ["O", 0.7239, 0.7894, 0.5015], ["O", 0.6408, 0.4517, 0.0514], ["O", 0.6329, 0.3042, 0.231], ["Ga", 0.7262, 0.2315, 0.3449], ["O", 0.2339, 0.7373, 0.5634], ["O", 0.088, 0.9541, 0.2333], ["Ti", 0.8997, 0.7967, 0.0423], ["Ti", 0.1101, 0.1251, 0.8794], ["O", 0.8925, 0.6024, 0.3982]]}, "run_times": ["r²SCAN and HSE06 on the channel's crystal in our DFT code (8 atoms): 8 s on 16 vCPUs (Intel Xeon).", "melt and quench of the insulator on the channel with PET-MAD, 10 runs (267 atoms): 665 to 1,457 s each on 16 vCPUs (AMD EPYC, Intel Xeon).", "r²SCAN relaxation of the stack in our DFT code, 10 runs (363 atoms): 190 to 359 s each on 16 vCPUs (AMD EPYC, Intel Xeon).", "melt, quench and vibrations of the glass with PET-MAD, on its energy's gradient, 6 runs (116 atoms): 4,272 to 4,612 s each on 4 vCPUs (AMD EPYC).", "r²SCAN relaxation of the glass in our DFT code, 6 runs (116 atoms): 158 to 660 s each on 16 vCPUs (AMD EPYC).", "levels of the glass in our DFT code, once with HSE06 and twice with dielectric-dependent PBE0, 6 runs (116 atoms): 365 to 1,112 s each on 16 vCPUs (AMD EPYC, Intel Xeon)."]}